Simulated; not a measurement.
{"material": "amorphous Nb₀.₈P₀.₂O₂.₅ on 4H-SiC", "family": "amorphous insulators on GaN and silicon carbide", "design": {"channel": "4H-SiC", "host": "Nb", "guest": "P", "share": 0.2, "nitrogen": 0}, "what": "one periodic stack of amorphous Nb₀.₈P₀.₂O₂.₅ and 4H-SiC(0001), with two interfaces", "formula": "Nb21C120H24O77P5Si120", "method": "Quenched from the melt with the learned potential PET-MAD, and partly relaxed in r²SCAN with the channel's inner planes held. The barriers use this stack's line-up, HSE06 edges for the channel, and dielectric-dependent PBE0 edges for the vibrating glass. The channel is two mirrored halves, whose backs are capped with hydrogen and face each other across a gap.", "check_against_measurements": {"summary": "Barriers for holes were compared with 18 photoemission values from three groups, mostly of simple oxides on GaN. A change of insulator within one group's values was 0.63 eV off, against 1.03 eV for predicting no change, but among the metal oxides alone it was hardly better than predicting no change. Barriers for electrons failed the same check (1.6 eV off, no better than no change), and oxynitrides, the interface's own dipole and the other properties are unchecked.", "properties": {"barrier for holes": {"bar": "missed, with an error in a change of 0.63 eV, where 0.5 was allowed and predicting no change gives 1.03", "least_change_taken_as_resolved": "0.65 eV"}}, "failed": {"barrier for electrons": "an error in a change of 1.63 eV, against a bar of 0.50 and 1.60 for predicting no change"}}, "known_limit": "Against 12 measured cases on GaN and SiC, ten of this method's conduction edges were within about 0.8 eV, as often high as low. MgO's was about 3 eV too low, and that of an oxide of Al and Ti 1.5 eV too high. So a change in the barrier for electrons between insulators was no better than predicting none.", "caveats": ["By our own rule, a cell is partly crystallised if its cations' strongest Bragg peak is over half a perfect crystal's. Glassy ones have 0.15 to 0.4 of it, and some lie between.", "The hybrid's gaps of these glasses can miss those of real films by about 2 eV either way. Silica's is 9.9 eV against a measured 8.9 (Afanas'ev and Stesmans, 2000), and MgO's barriers on GaN are 2.3 eV for holes and 0.1 for electrons, against a measured 1.2 and 2.8 (Supardan and colleagues, 2019)."], "quench_ps": 13.8, "partly_crystallised": false, "strongest_bragg_peak_of_the_cations": 0.284, "barriers_ev": {"electrons": 0.219, "holes": 2.015}, "r2scan_gap_at_one_k_point_ev": 1.557, "largest_force_left_ev_angstrom": 0.251, "structure_from_learned_potential": {"lattice_angstrom": [[9.228, 5.328, 0.0], [-9.228, 5.328, 0.0], [0.0, 0.0, 49.84]], "sites_fractional": [["Si", 0.0005, 0.5066, 0.5471], ["Si", 0.1673, 0.8379, 0.5502], ["Si", 0.9974, 0.0034, 0.5507], ["Si", 0.1644, 0.3396, 0.5514], ["Si", 0.3276, 0.6646, 0.5514], ["Si", 0.3377, 0.172, 0.5511], ["Si", 0.4987, 0.4986, 0.5512], ["Si", 0.6676, 0.8351, 0.55], ["Si", 0.5011, 0.0046, 0.5506], ["Si", 0.6724, 0.3425, 0.5493], ["Si", 0.834, 0.6685, 0.5494], ["Si", 0.8345, 0.1699, 0.5491], ["C", 0.1688, 0.6732, 0.5367], ["C", 0.3344, 0.0034, 0.538], ["C", 0.1669, 0.1707, 0.5394], ["C", 0.333, 0.5016, 0.5381], ["C", 0.4984, 0.8341, 0.5392], ["C", 0.502, 0.3359, 0.5371], ["C", 0.6652, 0.6679, 0.5381], ["C", 0.8323, 0.0019, 0.5369], ["C", 0.6676, 0.1705, 0.5379], ["C", 0.8349, 0.5051, 0.5354], ["C", 0.001, 0.8385, 0.538], ["C", 0.9992, 0.3364, 0.5369], ["Si", 0.1675, 0.6683, 0.4991], ["Si", 0.3336, 0.0006, 0.4997], ["Si", 0.1669, 0.1677, 0.5003], ["Si", 0.3332, 0.5, 0.5], ["Si", 0.4994, 0.8331, 0.5001], ["Si", 0.5001, 0.3338, 0.4995], ["Si", 0.6659, 0.6665, 0.4997], ["Si", 0.8332, 0.0001, 0.4992], ["Si", 0.6666, 0.1672, 0.4995], ["Si", 0.8332, 0.5007, 0.4985], ["Si", 0.0003, 0.8344, 0.4996], ["Si", 0.9999, 0.3334, 0.4991], ["C", 0.1667, 0.5, 0.4868], ["C", 0.3333, 0.8333, 0.4868], ["C", 0.1667, 1.0, 0.4868], ["C", 0.3333, 0.3333, 0.4868], ["C", 0.5, 0.6667, 0.4868], ["C", 0.5, 0.1667, 0.4868], ["C", 0.6667, 0.5, 0.4868], ["C", 0.8333, 0.8333, 0.4868], ["C", 0.6667, 1.0, 0.4868], ["C", 0.8333, 0.3333, 0.4868], ["C", 0.0, 0.6667, 0.4868], ["C", 0.0, 0.1667, 0.4868], ["Si", 0.1667, 0.5, 0.4488], ["Si", 0.3333, 0.8333, 0.4488], ["Si", 0.1667, 1.0, 0.4488], ["Si", 0.3333, 0.3333, 0.4488], ["Si", 0.5, 0.6667, 0.4488], ["Si", 0.5, 0.1667, 0.4488], ["Si", 0.6667, 0.5, 0.4488], ["Si", 0.8333, 0.8333, 0.4488], ["Si", 0.6667, 1.0, 0.4488], ["Si", 0.8333, 0.3333, 0.4488], ["Si", 0.0, 0.6667, 0.4488], ["Si", 0.0, 0.1667, 0.4488], ["C", 0.1667, 0.6667, 0.4361], ["C", 0.3333, 0.0, 0.4361], ["C", 0.1667, 0.1667, 0.4361], ["C", 0.3333, 0.5, 0.4361], ["C", 0.5, 0.8333, 0.4361], ["C", 0.5, 0.3333, 0.4361], ["C", 0.6667, 0.6667, 0.4361], ["C", 0.8333, 0.0, 0.4361], ["C", 0.6667, 0.1667, 0.4361], ["C", 0.8333, 0.5, 0.4361], ["C", 0.0, 0.8333, 0.4361], ["C", 0.0, 0.3333, 0.4361], ["Si", 0.1667, 0.6667, 0.3983], ["Si", 0.3333, 0.0, 0.3983], ["Si", 0.1667, 0.1667, 0.3983], ["Si", 0.3333, 0.5, 0.3983], ["Si", 0.5, 0.8333, 0.3983], ["Si", 0.5, 0.3333, 0.3983], ["Si", 0.6667, 0.6667, 0.3983], ["Si", 0.8333, 0.0, 0.3983], ["Si", 0.6667, 0.1667, 0.3983], ["Si", 0.8333, 0.5, 0.3983], ["Si", 0.0, 0.8333, 0.3983], ["Si", 0.0, 0.3333, 0.3983], ["C", 1.0, 0.5, 0.3858], ["C", 0.1667, 0.8333, 0.3858], ["C", 0.0, 0.0, 0.3858], ["C", 0.1667, 0.3333, 0.3858], ["C", 0.3333, 0.6667, 0.3858], ["C", 0.3333, 0.1667, 0.3858], ["C", 0.5, 0.5, 0.3858], ["C", 0.6667, 0.8333, 0.3858], ["C", 0.5, 1.0, 0.3858], ["C", 0.6667, 0.3333, 0.3858], ["C", 0.8333, 0.6667, 0.3858], ["C", 0.8333, 0.1667, 0.3858], ["Si", 1.0, 0.5, 0.3478], ["Si", 0.1667, 0.8333, 0.3478], ["Si", 0.0, 0.0, 0.3478], ["Si", 0.1667, 0.3333, 0.3478], ["Si", 0.3333, 0.6667, 0.3478], ["Si", 0.3333, 0.1667, 0.3478], ["Si", 0.5, 0.5, 0.3478], ["Si", 0.6667, 0.8333, 0.3478], ["Si", 0.5, 1.0, 0.3478], ["Si", 0.6667, 0.3333, 0.3478], ["Si", 0.8333, 0.6667, 0.3478], ["Si", 0.8333, 0.1667, 0.3478], ["C", 0.1667, 0.6667, 0.3351], ["C", 0.3333, 0.0, 0.3351], ["C", 0.1667, 0.1667, 0.3351], ["C", 0.3333, 0.5, 0.3351], ["C", 0.5, 0.8333, 0.3351], ["C", 0.5, 0.3333, 0.3351], ["C", 0.6667, 0.6667, 0.3351], ["C", 0.8333, 0.0, 0.3351], ["C", 0.6667, 0.1667, 0.3351], ["C", 0.8333, 0.5, 0.3351], ["C", 0.0, 0.8333, 0.3351], ["C", 0.0, 0.3333, 0.3351], ["H", 0.1667, 0.6667, 0.3136], ["H", 0.3333, 0.0, 0.3136], ["H", 0.1667, 0.1667, 0.3136], ["H", 0.3333, 0.5, 0.3136], ["H", 0.5, 0.8333, 0.3136], ["H", 0.5, 0.3333, 0.3136], ["H", 0.6667, 0.6667, 0.3136], ["H", 0.8333, 0.0, 0.3136], ["H", 0.6667, 0.1667, 0.3136], ["H", 0.8333, 0.5, 0.3136], ["H", 0.0, 0.8333, 0.3136], ["H", 0.0, 0.3333, 0.3136], ["Si", 0.0036, 0.5014, 0.9998], ["Si", 0.1624, 0.8313, 0.9987], ["Si", 0.9995, 0.0059, 0.0009], ["Si", 0.1704, 0.335, 0.0002], ["Si", 0.3309, 0.6638, 0.9987], ["Si", 0.3345, 0.1699, 0.0002], ["Si", 0.5026, 0.5011, 0.9996], ["Si", 0.6767, 0.8375, 0.9987], ["Si", 0.5054, 0.0056, 0.9994], ["Si", 0.6684, 0.3331, 0.0013], ["Si", 0.8335, 0.665, 0.9991], ["Si", 0.8332, 0.1714, 0.0023], ["C", 0.168, 0.6691, 0.0126], ["C", 0.3341, 0.9996, 0.0107], ["C", 0.1676, 0.1677, 0.013], ["C", 0.3363, 0.5014, 0.0126], ["C", 0.5038, 0.8348, 0.0096], ["C", 0.5027, 0.3349, 0.0128], ["C", 0.6689, 0.6687, 0.0119], ["C", 0.8333, 0.0037, 0.0133], ["C", 0.6661, 0.1677, 0.0143], ["C", 0.8352, 0.5002, 0.0124], ["C", 0.9982, 0.8354, 0.0118], ["C", 0.003, 0.3348, 0.0128], ["Si", 0.1669, 0.6672, 0.0502], ["Si", 0.3334, 0.9996, 0.0498], ["Si", 0.1668, 0.1669, 0.0507], ["Si", 0.3339, 0.5003, 0.0503], ["Si", 0.5007, 0.8334, 0.0495], ["Si", 0.5005, 0.3338, 0.0506], ["Si", 0.667, 0.6672, 0.0502], ["Si", 0.833, 0.0002, 0.051], ["Si", 0.6661, 0.1667, 0.0514], ["Si", 0.8338, 0.5002, 0.0504], ["Si", 0.9996, 0.8334, 0.0501], ["Si", 0.0009, 0.3339, 0.0507], ["C", 0.1667, 0.5, 0.063], ["C", 0.3333, 0.8333, 0.063], ["C", 0.1667, 1.0, 0.063], ["C", 0.3333, 0.3333, 0.063], ["C", 0.5, 0.6667, 0.063], ["C", 0.5, 0.1667, 0.063], ["C", 0.6667, 0.5, 0.063], ["C", 0.8333, 0.8333, 0.063], ["C", 0.6667, 1.0, 0.063], ["C", 0.8333, 0.3333, 0.063], ["C", 0.0, 0.6667, 0.063], ["C", 0.0, 0.1667, 0.063], ["Si", 0.1667, 0.5, 0.101], ["Si", 0.3333, 0.8333, 0.101], ["Si", 0.1667, 1.0, 0.101], ["Si", 0.3333, 0.3333, 0.101], ["Si", 0.5, 0.6667, 0.101], ["Si", 0.5, 0.1667, 0.101], ["Si", 0.6667, 0.5, 0.101], ["Si", 0.8333, 0.8333, 0.101], ["Si", 0.6667, 1.0, 0.101], ["Si", 0.8333, 0.3333, 0.101], ["Si", 0.0, 0.6667, 0.101], ["Si", 0.0, 0.1667, 0.101], ["C", 0.1667, 0.6667, 0.1137], ["C", 0.3333, 0.0, 0.1137], ["C", 0.1667, 0.1667, 0.1137], ["C", 0.3333, 0.5, 0.1137], ["C", 0.5, 0.8333, 0.1137], ["C", 0.5, 0.3333, 0.1137], ["C", 0.6667, 0.6667, 0.1137], ["C", 0.8333, 0.0, 0.1137], ["C", 0.6667, 0.1667, 0.1137], ["C", 0.8333, 0.5, 0.1137], ["C", 0.0, 0.8333, 0.1137], ["C", 0.0, 0.3333, 0.1137], ["Si", 0.1667, 0.6667, 0.1516], ["Si", 0.3333, 0.0, 0.1516], ["Si", 0.1667, 0.1667, 0.1516], ["Si", 0.3333, 0.5, 0.1516], ["Si", 0.5, 0.8333, 0.1516], ["Si", 0.5, 0.3333, 0.1516], ["Si", 0.6667, 0.6667, 0.1516], ["Si", 0.8333, 0.0, 0.1516], ["Si", 0.6667, 0.1667, 0.1516], ["Si", 0.8333, 0.5, 0.1516], ["Si", 0.0, 0.8333, 0.1516], ["Si", 0.0, 0.3333, 0.1516], ["C", 1.0, 0.5, 0.1641], ["C", 0.1667, 0.8333, 0.1641], ["C", 0.0, 0.0, 0.1641], ["C", 0.1667, 0.3333, 0.1641], ["C", 0.3333, 0.6667, 0.1641], ["C", 0.3333, 0.1667, 0.1641], ["C", 0.5, 0.5, 0.1641], ["C", 0.6667, 0.8333, 0.1641], ["C", 0.5, 1.0, 0.1641], ["C", 0.6667, 0.3333, 0.1641], ["C", 0.8333, 0.6667, 0.1641], ["C", 0.8333, 0.1667, 0.1641], ["Si", 1.0, 0.5, 0.2021], ["Si", 0.1667, 0.8333, 0.2021], ["Si", 0.0, 0.0, 0.2021], ["Si", 0.1667, 0.3333, 0.2021], ["Si", 0.3333, 0.6667, 0.2021], ["Si", 0.3333, 0.1667, 0.2021], ["Si", 0.5, 0.5, 0.2021], ["Si", 0.6667, 0.8333, 0.2021], ["Si", 0.5, 1.0, 0.2021], ["Si", 0.6667, 0.3333, 0.2021], ["Si", 0.8333, 0.6667, 0.2021], ["Si", 0.8333, 0.1667, 0.2021], ["C", 0.1667, 0.6667, 0.2147], ["C", 0.3333, 0.0, 0.2147], ["C", 0.1667, 0.1667, 0.2147], ["C", 0.3333, 0.5, 0.2147], ["C", 0.5, 0.8333, 0.2147], ["C", 0.5, 0.3333, 0.2147], ["C", 0.6667, 0.6667, 0.2147], ["C", 0.8333, 0.0, 0.2147], ["C", 0.6667, 0.1667, 0.2147], ["C", 0.8333, 0.5, 0.2147], ["C", 0.0, 0.8333, 0.2147], ["C", 0.0, 0.3333, 0.2147], ["H", 0.1667, 0.6667, 0.2362], ["H", 0.3333, 0.0, 0.2362], ["H", 0.1667, 0.1667, 0.2362], ["H", 0.3333, 0.5, 0.2362], ["H", 0.5, 0.8333, 0.2362], ["H", 0.5, 0.3333, 0.2362], ["H", 0.6667, 0.6667, 0.2362], ["H", 0.8333, 0.0, 0.2362], ["H", 0.6667, 0.1667, 0.2362], ["H", 0.8333, 0.5, 0.2362], ["H", 0.0, 0.8333, 0.2362], ["H", 0.0, 0.3333, 0.2362], ["O", 0.985, 0.9359, 0.7506], ["Nb", 0.8845, 0.2009, 0.8972], ["Nb", 0.312, 0.0912, 0.8342], ["O", 0.6724, 0.3125, 0.9674], ["O", 0.7555, 0.5972, 0.846], ["O", 0.4927, 0.4802, 0.5836], ["Nb", 0.4421, 0.7456, 0.8206], ["O", 0.4243, 0.3519, 0.7766], ["O", 0.8288, 0.0343, 0.9281], ["O", 0.9422, 0.889, 0.866], ["O", 0.013, 0.1473, 0.8868], ["O", 0.1705, 0.8488, 0.5838], ["O", 0.3707, 0.3203, 0.6346], ["O", 0.9389, 0.3596, 0.872], ["Nb", 0.3201, 0.305, 0.9394], ["O", 0.1796, 0.34, 0.9675], ["O", 0.6304, 0.6608, 0.9186], ["O", 0.6985, 0.19, 0.925], ["P", 0.1151, 0.3386, 0.6662], ["O", 0.9706, 0.7117, 0.6264], ["Nb", 0.1316, 0.5018, 0.6071], ["O", 0.0934, 0.7629, 0.7631], ["Nb", 0.6608, 0.5412, 0.9355], ["O", 0.8247, 0.2432, 0.8193], ["O", 0.5105, 0.4944, 0.967], ["O", 0.0016, 0.5187, 0.5798], ["O", 0.4917, 0.1473, 0.835], ["O", 0.2495, 0.0881, 0.8716], ["Nb", 0.744, 0.0421, 0.8295], ["O", 0.2941, 0.4574, 0.9239], ["O", 0.201, 0.0172, 0.796], ["O", 0.1116, 0.8557, 0.9076], ["O", 0.0302, 0.4168, 0.7351], ["O", 0.1292, 0.3973, 0.8245], ["O", 0.3549, 0.1803, 0.5835], ["O", 0.1862, 0.1455, 0.9218], ["O", 0.3843, 0.9432, 0.6283], ["O", 0.3098, 0.6425, 0.9666], ["O", 0.3597, 0.7053, 0.8512], ["O", 0.146, 0.9974, 0.6413], ["Nb", 0.306, 0.368, 0.7974], ["Nb", 0.9791, 0.409, 0.8347], ["O", 0.3336, 0.1873, 0.9682], ["Nb", 0.065, 0.4908, 0.7042], ["O", 0.9706, 0.3284, 0.676], ["Nb", 0.0865, 0.0058, 0.8916], ["P", 0.681, 0.1799, 0.9545], ["O", 0.674, 0.4782, 0.6276], ["O", 0.1205, 0.2173, 0.7796], ["O", 0.4112, 0.5742, 0.8033], ["O", 0.943, 0.806, 0.8056], ["O", 0.0114, 0.4989, 0.9675], ["O", 0.1444, 0.3583, 0.5837], ["Nb", 0.0762, 0.8348, 0.7304], ["Nb", 0.1658, 0.8378, 0.6212], ["O", 0.9832, 0.0265, 0.9681], ["P", 0.8578, 0.9421, 0.9468], ["O", 0.6935, 0.3675, 0.5817], ["Nb", 0.8189, 0.0061, 0.6046], ["Nb", 0.1299, 0.7725, 0.8036], ["O", 0.8112, 0.1786, 0.9692], ["Nb", 0.485, 0.334, 0.6096], ["O", 0.2939, 0.7579, 0.7979], ["Nb", 0.1618, 0.5006, 0.9407], ["O", 0.7187, 0.8526, 0.9656], ["O", 0.2952, 0.6439, 0.5836], ["O", 0.3011, 0.2641, 0.828], ["O", 0.9125, 0.8583, 0.9306], ["O", 0.0081, 0.5855, 0.8185], ["O", 0.5063, 0.0104, 0.5837], ["O", 0.2007, 0.8751, 0.8355], ["Nb", 0.8347, 0.5226, 0.6082], ["O", 0.5642, 0.1969, 0.6213], ["O", 0.9407, 0.4403, 0.624], ["O", 0.2201, 0.4536, 0.6868], ["O", 0.7484, 0.0714, 0.8664], ["O", 0.1364, 0.6413, 0.9232], ["O", 0.0006, 0.3377, 0.9234], ["O", 0.5683, 0.962, 0.8133], ["O", 0.1366, 0.8188, 0.9663], ["O", 0.8368, 0.1584, 0.5828], ["O", 0.499, 0.358, 0.9232], ["O", 0.9149, 0.0073, 0.639], ["O", 0.8423, 0.5698, 0.9202], ["O", 0.6523, 0.0161, 0.6229], ["O", 0.9904, 0.9302, 0.6833], ["O", 0.2474, 0.9666, 0.7236], ["O", 0.6595, 0.8073, 0.8334], ["O", 0.1542, 0.3928, 0.6376], ["O", 0.112, 0.1905, 0.6685], ["Nb", 0.0178, 0.7187, 0.9346], ["O", 0.8957, 0.0222, 0.8114], ["O", 0.5412, 0.0419, 0.9659], ["P", 0.5279, 0.0446, 0.6147], ["P", 0.0371, 0.0191, 0.6586], ["O", 0.9716, 0.0038, 0.5838], ["O", 0.8381, 0.6603, 0.5816], ["O", 0.6841, 0.8499, 0.5838], ["Nb", 0.8212, 0.7732, 0.8367], ["Nb", 0.0324, 0.0193, 0.785], ["O", 0.0531, 0.66, 0.707], ["O", 0.1914, 0.6782, 0.6283], ["O", 0.8281, 0.651, 0.9665]]}, "structure_after_r2scan": {"lattice_angstrom": [[9.228, 5.328, 0.0], [-9.228, 5.328, 0.0], [0.0, 0.0, 49.84]], "sites_fractional": [["Si", 0.9995, 0.5037, 0.547], ["Si", 0.1663, 0.8348, 0.5499], ["Si", 0.9963, 0.0008, 0.5503], ["Si", 0.1639, 0.3364, 0.5511], ["Si", 0.3262, 0.6612, 0.5512], ["Si", 0.3368, 0.1693, 0.5509], ["Si", 0.4983, 0.4963, 0.551], ["Si", 0.6661, 0.8322, 0.5496], ["Si", 0.5001, 0.0019, 0.5503], ["Si", 0.671, 0.3391, 0.5491], ["Si", 0.8335, 0.6655, 0.5494], ["Si", 0.8334, 0.1674, 0.5487], ["C", 0.1676, 0.6703, 0.5366], ["C", 0.3336, 0.0008, 0.5379], ["C", 0.1663, 0.1683, 0.5392], ["C", 0.3328, 0.4993, 0.538], ["C", 0.497, 0.8317, 0.5391], ["C", 0.5012, 0.3336, 0.537], ["C", 0.665, 0.6656, 0.538], ["C", 0.8312, 0.9997, 0.5365], ["C", 0.6663, 0.1677, 0.5377], ["C", 0.834, 0.5023, 0.5354], ["C", 0.0001, 0.8357, 0.5379], ["C", 0.9988, 0.3342, 0.5367], ["Si", 0.1673, 0.6678, 0.4991], ["Si", 0.3334, 0.0002, 0.4997], ["Si", 0.1668, 0.1673, 0.5002], ["Si", 0.3332, 0.4996, 0.4999], ["Si", 0.4989, 0.8324, 0.5], ["Si", 0.5, 0.3334, 0.4995], ["Si", 0.666, 0.666, 0.4997], ["Si", 0.8329, 0.9997, 0.4991], ["Si", 0.6664, 0.1668, 0.4995], ["Si", 0.8331, 0.5003, 0.4986], ["Si", 0.0001, 0.8339, 0.4996], ["Si", 0.9998, 0.3331, 0.4991], ["C", 0.1667, 0.5, 0.4868], ["C", 0.3333, 0.8333, 0.4868], ["C", 0.1667, 1.0, 0.4868], ["C", 0.3333, 0.3333, 0.4868], ["C", 0.5, 0.6667, 0.4868], ["C", 0.5, 0.1667, 0.4868], ["C", 0.6667, 0.5, 0.4868], ["C", 0.8333, 0.8333, 0.4868], ["C", 0.6667, 1.0, 0.4868], ["C", 0.8333, 0.3333, 0.4868], ["C", 0.0, 0.6667, 0.4868], ["C", 0.0, 0.1667, 0.4868], ["Si", 0.1667, 0.5, 0.4488], ["Si", 0.3333, 0.8333, 0.4488], ["Si", 0.1667, 1.0, 0.4488], ["Si", 0.3333, 0.3333, 0.4488], ["Si", 0.5, 0.6667, 0.4488], ["Si", 0.5, 0.1667, 0.4488], ["Si", 0.6667, 0.5, 0.4488], ["Si", 0.8333, 0.8333, 0.4488], ["Si", 0.6667, 1.0, 0.4488], ["Si", 0.8333, 0.3333, 0.4488], ["Si", 0.0, 0.6667, 0.4488], ["Si", 0.0, 0.1667, 0.4488], ["C", 0.1667, 0.6667, 0.4361], ["C", 0.3333, 0.0, 0.4361], ["C", 0.1667, 0.1667, 0.4361], ["C", 0.3333, 0.5, 0.4361], ["C", 0.5, 0.8333, 0.4361], ["C", 0.5, 0.3333, 0.4361], ["C", 0.6667, 0.6667, 0.4361], ["C", 0.8333, 0.0, 0.4361], ["C", 0.6667, 0.1667, 0.4361], ["C", 0.8333, 0.5, 0.4361], ["C", 0.0, 0.8333, 0.4361], ["C", 0.0, 0.3333, 0.4361], ["Si", 0.1667, 0.6667, 0.3983], ["Si", 0.3333, 0.0, 0.3983], ["Si", 0.1667, 0.1667, 0.3983], ["Si", 0.3333, 0.5, 0.3983], ["Si", 0.5, 0.8333, 0.3983], ["Si", 0.5, 0.3333, 0.3983], ["Si", 0.6667, 0.6667, 0.3983], ["Si", 0.8333, 0.0, 0.3983], ["Si", 0.6667, 0.1667, 0.3983], ["Si", 0.8333, 0.5, 0.3983], ["Si", 0.0, 0.8333, 0.3983], ["Si", 0.0, 0.3333, 0.3983], ["C", 1.0, 0.5, 0.3858], ["C", 0.1667, 0.8333, 0.3858], ["C", 0.0, 0.0, 0.3858], ["C", 0.1667, 0.3333, 0.3858], ["C", 0.3333, 0.6667, 0.3858], ["C", 0.3333, 0.1667, 0.3858], ["C", 0.5, 0.5, 0.3858], ["C", 0.6667, 0.8333, 0.3858], ["C", 0.5, 1.0, 0.3858], ["C", 0.6667, 0.3333, 0.3858], ["C", 0.8333, 0.6667, 0.3858], ["C", 0.8333, 0.1667, 0.3858], ["Si", 1.0, 0.5, 0.3478], ["Si", 0.1667, 0.8333, 0.3478], ["Si", 0.0, 0.0, 0.3478], ["Si", 0.1667, 0.3333, 0.3478], ["Si", 0.3333, 0.6667, 0.3478], ["Si", 0.3333, 0.1667, 0.3478], ["Si", 0.5, 0.5, 0.3478], ["Si", 0.6667, 0.8333, 0.3478], ["Si", 0.5, 1.0, 0.3478], ["Si", 0.6667, 0.3333, 0.3478], ["Si", 0.8333, 0.6667, 0.3478], ["Si", 0.8333, 0.1667, 0.3478], ["C", 0.1667, 0.6667, 0.3351], ["C", 0.3333, 0.0, 0.3351], ["C", 0.1667, 0.1667, 0.3351], ["C", 0.3333, 0.5, 0.3351], ["C", 0.5, 0.8333, 0.3351], ["C", 0.5, 0.3333, 0.3351], ["C", 0.6667, 0.6667, 0.3351], ["C", 0.8333, 0.0, 0.3351], ["C", 0.6667, 0.1667, 0.3351], ["C", 0.8333, 0.5, 0.3351], ["C", 0.0, 0.8333, 0.3351], ["C", 0.0, 0.3333, 0.3351], ["H", 0.1667, 0.6667, 0.3136], ["H", 0.3333, 0.0, 0.3136], ["H", 0.1667, 0.1667, 0.3136], ["H", 0.3333, 0.5, 0.3136], ["H", 0.5, 0.8333, 0.3136], ["H", 0.5, 0.3333, 0.3136], ["H", 0.6667, 0.6667, 0.3136], ["H", 0.8333, 0.0, 0.3136], ["H", 0.6667, 0.1667, 0.3136], ["H", 0.8333, 0.5, 0.3136], ["H", 0.0, 0.8333, 0.3136], ["H", 0.0, 0.3333, 0.3136], ["Si", 0.0024, 0.501, 0.999], ["Si", 0.1627, 0.8295, 0.9993], ["Si", 0.9987, 0.0026, 0.0012], ["Si", 0.1699, 0.3318, 1.0], ["Si", 0.329, 0.6596, 0.9983], ["Si", 0.334, 0.1667, 0.0005], ["Si", 0.502, 0.498, 0.9995], ["Si", 0.6749, 0.8325, 0.9994], ["Si", 0.5042, 0.0022, 0.9996], ["Si", 0.6673, 0.3302, 0.0015], ["Si", 0.8326, 0.6618, 0.9995], ["Si", 0.8324, 0.1687, 0.0023], ["C", 0.1675, 0.6665, 0.0125], ["C", 0.3339, 0.9976, 0.0111], ["C", 0.1668, 0.1651, 0.013], ["C", 0.3357, 0.4985, 0.0124], ["C", 0.5022, 0.8312, 0.0094], ["C", 0.502, 0.3323, 0.0128], ["C", 0.6678, 0.6649, 0.0123], ["C", 0.8324, 0.0011, 0.0133], ["C", 0.6655, 0.1652, 0.0144], ["C", 0.8344, 0.4974, 0.0124], ["C", 0.9977, 0.8331, 0.012], ["C", 0.0027, 0.3339, 0.0121], ["Si", 0.1667, 0.6664, 0.0502], ["Si", 0.3334, 0.9992, 0.05], ["Si", 0.1666, 0.1665, 0.0507], ["Si", 0.3338, 0.4998, 0.0502], ["Si", 0.5002, 0.8325, 0.0495], ["Si", 0.5005, 0.3334, 0.0506], ["Si", 0.6666, 0.6662, 0.0503], ["Si", 0.8328, 0.9999, 0.051], ["Si", 0.666, 0.1664, 0.0514], ["Si", 0.8337, 0.4996, 0.0504], ["Si", 0.9993, 0.833, 0.0502], ["Si", 0.001, 0.334, 0.0504], ["C", 0.1667, 0.5, 0.063], ["C", 0.3333, 0.8333, 0.063], ["C", 0.1667, 1.0, 0.063], ["C", 0.3333, 0.3333, 0.063], ["C", 0.5, 0.6667, 0.063], ["C", 0.5, 0.1667, 0.063], ["C", 0.6667, 0.5, 0.063], ["C", 0.8333, 0.8333, 0.063], ["C", 0.6667, 1.0, 0.063], ["C", 0.8333, 0.3333, 0.063], ["C", 0.0, 0.6667, 0.063], ["C", 0.0, 0.1667, 0.063], ["Si", 0.1667, 0.5, 0.101], ["Si", 0.3333, 0.8333, 0.101], ["Si", 0.1667, 1.0, 0.101], ["Si", 0.3333, 0.3333, 0.101], ["Si", 0.5, 0.6667, 0.101], ["Si", 0.5, 0.1667, 0.101], ["Si", 0.6667, 0.5, 0.101], ["Si", 0.8333, 0.8333, 0.101], ["Si", 0.6667, 1.0, 0.101], ["Si", 0.8333, 0.3333, 0.101], ["Si", 0.0, 0.6667, 0.101], ["Si", 0.0, 0.1667, 0.101], ["C", 0.1667, 0.6667, 0.1137], ["C", 0.3333, 0.0, 0.1137], ["C", 0.1667, 0.1667, 0.1137], ["C", 0.3333, 0.5, 0.1137], ["C", 0.5, 0.8333, 0.1137], ["C", 0.5, 0.3333, 0.1137], ["C", 0.6667, 0.6667, 0.1137], ["C", 0.8333, 0.0, 0.1137], ["C", 0.6667, 0.1667, 0.1137], ["C", 0.8333, 0.5, 0.1137], ["C", 0.0, 0.8333, 0.1137], ["C", 0.0, 0.3333, 0.1137], ["Si", 0.1667, 0.6667, 0.1516], ["Si", 0.3333, 0.0, 0.1516], ["Si", 0.1667, 0.1667, 0.1516], ["Si", 0.3333, 0.5, 0.1516], ["Si", 0.5, 0.8333, 0.1516], ["Si", 0.5, 0.3333, 0.1516], ["Si", 0.6667, 0.6667, 0.1516], ["Si", 0.8333, 0.0, 0.1516], ["Si", 0.6667, 0.1667, 0.1516], ["Si", 0.8333, 0.5, 0.1516], ["Si", 0.0, 0.8333, 0.1516], ["Si", 0.0, 0.3333, 0.1516], ["C", 1.0, 0.5, 0.1641], ["C", 0.1667, 0.8333, 0.1641], ["C", 0.0, 0.0, 0.1641], ["C", 0.1667, 0.3333, 0.1641], ["C", 0.3333, 0.6667, 0.1641], ["C", 0.3333, 0.1667, 0.1641], ["C", 0.5, 0.5, 0.1641], ["C", 0.6667, 0.8333, 0.1641], ["C", 0.5, 1.0, 0.1641], ["C", 0.6667, 0.3333, 0.1641], ["C", 0.8333, 0.6667, 0.1641], ["C", 0.8333, 0.1667, 0.1641], ["Si", 1.0, 0.5, 0.2021], ["Si", 0.1667, 0.8333, 0.2021], ["Si", 0.0, 0.0, 0.2021], ["Si", 0.1667, 0.3333, 0.2021], ["Si", 0.3333, 0.6667, 0.2021], ["Si", 0.3333, 0.1667, 0.2021], ["Si", 0.5, 0.5, 0.2021], ["Si", 0.6667, 0.8333, 0.2021], ["Si", 0.5, 1.0, 0.2021], ["Si", 0.6667, 0.3333, 0.2021], ["Si", 0.8333, 0.6667, 0.2021], ["Si", 0.8333, 0.1667, 0.2021], ["C", 0.1667, 0.6667, 0.2147], ["C", 0.3333, 0.0, 0.2147], ["C", 0.1667, 0.1667, 0.2147], ["C", 0.3333, 0.5, 0.2147], ["C", 0.5, 0.8333, 0.2147], ["C", 0.5, 0.3333, 0.2147], ["C", 0.6667, 0.6667, 0.2147], ["C", 0.8333, 0.0, 0.2147], ["C", 0.6667, 0.1667, 0.2147], ["C", 0.8333, 0.5, 0.2147], ["C", 0.0, 0.8333, 0.2147], ["C", 0.0, 0.3333, 0.2147], ["H", 0.1667, 0.6667, 0.2362], ["H", 0.3333, 0.0, 0.2362], ["H", 0.1667, 0.1667, 0.2362], ["H", 0.3333, 0.5, 0.2362], ["H", 0.5, 0.8333, 0.2362], ["H", 0.5, 0.3333, 0.2362], ["H", 0.6667, 0.6667, 0.2362], ["H", 0.8333, 0.0, 0.2362], ["H", 0.6667, 0.1667, 0.2362], ["H", 0.8333, 0.5, 0.2362], ["H", 0.0, 0.8333, 0.2362], ["H", 0.0, 0.3333, 0.2362], ["O", 0.9453, 0.8403, 0.7586], ["Nb", 0.871, 0.1681, 0.8998], ["Nb", 0.3124, 0.0312, 0.8371], ["O", 0.6702, 0.3076, 0.9673], ["O", 0.7259, 0.5359, 0.8562], ["O", 0.4922, 0.4776, 0.5835], ["Nb", 0.415, 0.6603, 0.8312], ["O", 0.3392, 0.3434, 0.7673], ["O", 0.8126, 0.0169, 0.9305], ["O", 0.926, 0.8347, 0.8728], ["O", 0.9917, 0.1018, 0.8903], ["O", 0.169, 0.8402, 0.5835], ["O", 0.3677, 0.3158, 0.6338], ["O", 0.9341, 0.3118, 0.8711], ["Nb", 0.3239, 0.2957, 0.9394], ["O", 0.1784, 0.3317, 0.9671], ["O", 0.6336, 0.6538, 0.9178], ["O", 0.695, 0.1811, 0.9254], ["P", 0.1071, 0.3141, 0.6657], ["O", 0.9692, 0.7007, 0.6262], ["Nb", 0.1291, 0.4926, 0.6067], ["O", 0.0759, 0.6791, 0.772], ["Nb", 0.6625, 0.5361, 0.9358], ["O", 0.8004, 0.1686, 0.8215], ["O", 0.5106, 0.4907, 0.9668], ["O", 0.0018, 0.5147, 0.5797], ["O", 0.486, 0.0761, 0.8447], ["O", 0.2223, 0.0587, 0.8688], ["Nb", 0.7084, 0.9718, 0.8358], ["O", 0.2979, 0.4498, 0.9232], ["O", 0.1707, 0.9238, 0.8012], ["O", 0.1211, 0.8434, 0.9118], ["O", 0.9926, 0.326, 0.736], ["O", 0.116, 0.3367, 0.8208], ["O", 0.353, 0.1761, 0.5833], ["O", 0.1983, 0.1381, 0.9208], ["O", 0.3821, 0.9322, 0.6276], ["O", 0.3048, 0.6317, 0.9663], ["O", 0.3171, 0.6089, 0.8603], ["O", 0.1417, 0.9846, 0.6394], ["Nb", 0.2767, 0.3088, 0.7994], ["Nb", 0.9606, 0.3393, 0.834], ["O", 0.3344, 0.18, 0.9683], ["Nb", 0.0336, 0.4229, 0.7073], ["O", 0.9553, 0.2872, 0.6755], ["Nb", 0.0788, 0.975, 0.8941], ["P", 0.6782, 0.174, 0.9549], ["O", 0.672, 0.4718, 0.6275], ["O", 0.0884, 0.1187, 0.7895], ["O", 0.4101, 0.4997, 0.8149], ["O", 0.9189, 0.733, 0.8158], ["O", 0.0075, 0.5059, 0.9663], ["O", 0.1437, 0.351, 0.5835], ["Nb", 0.045, 0.7472, 0.74], ["Nb", 0.1647, 0.8261, 0.6208], ["O", 0.9816, 0.0201, 0.9683], ["P", 0.8545, 0.9292, 0.9479], ["O", 0.691, 0.3608, 0.5815], ["Nb", 0.8152, 0.0015, 0.6034], ["Nb", 0.1174, 0.7053, 0.8113], ["O", 0.81, 0.1757, 0.9693], ["Nb", 0.4833, 0.3301, 0.609], ["O", 0.2652, 0.6648, 0.8072], ["Nb", 0.1636, 0.4852, 0.9401], ["O", 0.7182, 0.8372, 0.9666], ["O", 0.2928, 0.6368, 0.5834], ["O", 0.3458, 0.1986, 0.817], ["O", 0.9122, 0.8513, 0.931], ["O", 0.9736, 0.5133, 0.8236], ["O", 0.5047, 0.0067, 0.5834], ["O", 0.2032, 0.8169, 0.8421], ["Nb", 0.8326, 0.5151, 0.6081], ["O", 0.5581, 0.1887, 0.6212], ["O", 0.9368, 0.4277, 0.6233], ["O", 0.2015, 0.4196, 0.6886], ["O", 0.7273, 0.0285, 0.8718], ["O", 0.1344, 0.6217, 0.9221], ["O", 0.9981, 0.3185, 0.9238], ["O", 0.5298, 0.8782, 0.8207], ["O", 0.14, 0.8146, 0.967], ["O", 0.8352, 0.1562, 0.5822], ["O", 0.5031, 0.3519, 0.9234], ["O", 0.9159, 0.0063, 0.6365], ["O", 0.8431, 0.5609, 0.9209], ["O", 0.65, 0.0109, 0.6224], ["O", 0.969, 0.9073, 0.6794], ["O", 0.2106, 0.8837, 0.7313], ["O", 0.6285, 0.7434, 0.8457], ["O", 0.149, 0.3818, 0.6384], ["O", 0.1151, 0.1727, 0.6669], ["Nb", 0.0191, 0.695, 0.9374], ["O", 0.849, 0.9321, 0.8183], ["O", 0.5392, 0.0365, 0.9662], ["P", 0.5253, 0.038, 0.6143], ["P", 0.0298, 0.0031, 0.6563], ["O", 0.9688, 0.9994, 0.583], ["O", 0.8369, 0.6537, 0.5816], ["O", 0.6795, 0.8438, 0.5832], ["Nb", 0.7931, 0.7103, 0.8459], ["Nb", 0.9935, 0.9241, 0.793], ["O", 0.0108, 0.5834, 0.7148], ["O", 0.1892, 0.6657, 0.6282], ["O", 0.8284, 0.6451, 0.9669]]}, "definitions": "The barrier for holes is the channel's valence edge less the insulator's, and that for electrons is the insulator's conduction edge less the channel's. By our own rule, the glass's valence edge passes over one filled level for every 20 anions, which in oxides usually puts it 0.2 to 0.7 eV under the highest, and with nitrogen can put it further. Its conduction edge passes over up to as many empty levels that are spread over fewer than ten atoms.", "run_times": ["r²SCAN and HSE06 on the channel's crystal (8 atoms): 8 s on 16 vCPUs (Intel Xeon).", "melt, quench and vibrations of the glass with PET-MAD, 6 runs (105 atoms): 912 to 1,042 s each on 4 vCPUs (Intel Xeon).", "r²SCAN relaxation of the glass in the DFT code, 6 runs (105 atoms): 412 to 742 s each on 16 vCPUs (AMD EPYC, Intel Xeon).", "levels of the glass in the DFT code, once with HSE06 and twice with dielectric-dependent PBE0, 6 runs (105 atoms): 262 to 660 s each on 16 vCPUs (AMD EPYC).", "melt and quench of the insulator on the channel with PET-MAD, 10 runs (271 atoms): 1,289 to 2,453 s each on 16 vCPUs (AMD EPYC).", "r²SCAN relaxation of the stack in the DFT code, 10 runs (367 atoms): 304 to 1,024 s each on 16 vCPUs (AMD EPYC, Intel Xeon)."]}